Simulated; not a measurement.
{"formula": "Na4AgPd3O8", "space_group": "C2/m", "property": "relaxed structure and formation energy", "method": {"name": "r²SCAN", "program": "dft", "known_error": "On oxides and halides in our tests, it missed measured formation enthalpies by 0.07 eV per atom and volumes by 1% on average. Its competing phases and elements may have used any of our builds. Put on one zero, their energies agreed within 0.13 meV per atom in nine of ten, but about one magnetic run in fifty ended in another state."}, "notes": ["A learned potential took the relaxation's first steps, and DFT finished it. No distortion of lower symmetry was looked for, except any that an order of spins or orbitals brings, so the crystal may be unstable against one.", "The hull is built from a list of measured and predicted phases of these elements, in the same method. Most of those were relaxed by a learned potential and then loosely by DFT, which in a few left the potential's cell as it was.", "In our tests the cohesive energies of 22 transition metals missed by 0.4 eV per atom on average, and a compound carries its elements' errors in proportion.", "A label such as Na1 counts that element's sites, in the structure's order.", "The formation energy is relative to bcc Na, fcc Ag, fcc Pd (ferromagnetic in r²SCAN, unlike the real metal; the moments lower that metal by about 10 meV per Pd atom) and O₂ molecules.", "Our list of phases has no other structure of this formula, so none was compared.", "r²SCAN can choose the wrong magnetic order, or give one to a crystal that really has none."], "caution": "Some of these results are doubtful; see the notes after them.", "values": {"formation_energy_eV_per_atom": -1.009, "energy_above_hull_meV_per_atom": 39, "cohesive_energy_eV_per_atom": 3.65, "band_gap_eV": 0.7, "density_g_per_cm3": 5.63, "volume_Å3_per_atom": 11.93, "magnetic_order": "antiferromagnetic", "kind_of_order_is_decided_in_this_method": true, "net_moment_μB_per_formula_unit": 0.0, "dimensions_of_bonding": 3, "is_polar": false, "nearest_neighbours_Å": {"Pd–O": 2.03, "Ag–O": 2.14, "Na–O": 2.24}, "neighbours": {"Na1": "6 O (2 at 2.24 and 4 at 2.44 Å) [NaO₆ octahedron, angles 75 to 105°]", "Na2": "6 O (4 at 2.34 and 2 at 2.36 Å) [NaO₆ octahedron, angles 75 to 105°]", "Na3": "6 O (2 at 2.30, 2 at 2.34 and 2 at 3.18 Å), 2 Pd at 3.03 Å and 2 Na at 3.04 Å [2 more O at 3.28 Å]", "Ag": "6 O (4 at 2.14 and 2 at 2.84 Å)", "Pd1": "4 O at 2.03 Å [PdO₄ square]", "Pd2": "6 O (4 at 2.03 and 2 at 2.04 Å) [PdO₆ octahedron, angles 83 to 97°]", "O1": "2 Pd at 2.03 Å (97° apart) and 3 Na (1 at 2.24 and 2 at 2.34 Å)", "O2": "2 Pd at 2.03 Å (97° apart), 3 Na (2 at 2.30 and 1 at 2.36 Å) and 1 Ag at 2.84 Å", "O3": "2 Pd at 2.03 and 2.04 Å, 1 Ag at 2.14 Å and 3 Na (1 at 2.34, 1 at 2.44 and 1 at 3.18 Å)"}, "shortest_distances_of_other_pairs_Å": {"Na–Ag": 3.03, "Ag–Pd": 3.04, "Pd–Pd": 3.04}, "lowest_mixture_of_other_formulas": [{"formula": "Na2PdO3", "space_group": "Fddd", "share_of_atoms": 0.75, "formation_energy_eV_per_atom": -1.252, "structure_is_by_analogy": true}, {"formula": "AgPdO2", "space_group": "P2/m", "share_of_atoms": 0.25, "formation_energy_eV_per_atom": -0.437, "structure_is_from": "the Materials Project"}], "energy_above_that_mixture_meV_per_atom": 39}, "structure": {"cell": {"a": 11.608, "b": 6.087, "c": 6.059, "beta": 116.93}, "sites": [["Na", "2a", 0, 0, 0], ["Na", "2b", 0, 0.5, 0], ["Na", "4f", 0.25, 0.25, 0.5], ["Ag", "2c", 0, 0, 0.5], ["Pd", "2d", 0, 0.5, 0.5], ["Pd", "4e", 0.25, 0.25, 0], ["O", "4i", 0.2162, 0, 0.1839], ["O", "4i", 0.272, 0, 0.8017], ["O", "8j", 0.0576, 0.263, 0.7634]], "relaxed_in": "r²SCAN", "before_relaxation": {"source": "a calculated one from the Alexandria database", "space_group": "C2/m", "cell": {"a": 11.83, "b": 6.195, "c": 6.144, "beta": 116.58}, "sites": [["Na", "2a", 0, 0, 0], ["Na", "2b", 0, 0.5, 0], ["Na", "4f", 0.25, 0.25, 0.5], ["Ag", "2c", 0, 0, 0.5], ["Pd", "2d", 0, 0.5, 0.5], ["Pd", "4e", 0.25, 0.25, 0], ["O", "4i", 0.2144, 0, 0.1819], ["O", "4i", 0.2735, 0, 0.8032], ["O", "8j", 0.0588, 0.2641, 0.7612]]}}, "notes_on_the_results": {"notes": ["Through its 6 O, Na1 shares edges with 6 Na, 2 Ag and 4 Pd, and corners with 4 Pd. Through its 6 O, Na2 shares edges with 6 Na and 6 Pd, and corners with 6 Ag. Through its 6 O, Na3 shares edges with 6 Na, 2 Ag and 2 Pd, and corners with 8 Pd. Through its 6 O, Ag shares edges with 6 Na and 6 Pd, and corners with 6 Na. Through its 4 O, Pd1 shares edges with 2 Na and 2 Ag, and corners with 8 Na and 4 Pd (Pd–O–Pd 117°). Through its 6 O, Pd2 shares edges with 6 Na, 2 Ag and 2 Pd, and corners with 6 Na and 2 Pd (Pd–O–Pd 117°).", "Whether the band gap is direct is left open, since the calculated cell, of 32 atoms, is nearly 4 copies of a smaller one, whose bands it folds together.", "Without a U, the gap in r²SCAN of a compound with moments on an open d shell can be several times too narrow."]}, "run_times": {"relaxation_and_ground_state": ["The learned potential PET-MAD, first guess at the structure, which DFT may not use (16 atoms): 12 s on 4 vCPUs (AMD EPYC).", "r²SCAN single point, 2 runs (16 atoms): 14 s (120 k-points, light settings) and 20 s (48 k-points, spin-polarised) on 4 vCPUs (Intel Xeon).", "r²SCAN single point, 11 runs (spin-polarised): from 7 s (32 atoms, 60 k-points, light settings) to 94 s (32 atoms, 108 k-points) on 16 vCPUs, summing to 4.0 min.", "r²SCAN relaxation, 2 runs (spin-polarised): 21 s (16 atoms, 120 k-points, 5 steps) and 36 s (32 atoms, 108 k-points, 4 steps) on 16 vCPUs.", "r²SCAN single point with band energies, 3 runs (32 atoms, 108 k-points, spin-polarised): from 85 s (bands at 30 k-points) to 3.2 min (bands at 196 k-points) on 16 vCPUs (Intel Xeon), summing to 6.2 min.", "Together these used 3.0 vCPU-hours."]}}